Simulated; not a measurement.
{"formula": "CsInThCl6", "space_group": "P-31c", "property": "Bader charges", "method": {"name": "r²SCAN+rVV10, with Bader's analysis of the density", "program": "our DFT code", "known_error": "In our tests on over 100 crystals, our DFT code's and VASP's mean charges of an element differed by 0.01 e in the median, and by about 0.3 e at most, in perchlorates, where our DFT code's match a calculation with all the electrons."}, "notes": ["A Bader charge is not an oxidation state: in a salt it's usually smaller, and in an alloy it also counts how the atoms share the space.", "Our own script averages the atoms' charges, and gives any maximum of the density on a bond between two like atoms of a non-metal or metalloid to those atoms.", "The values leave out spin–orbit coupling.", "The remaining notes are on the crystal's structure and ground state.", "The gap of a halide in r²SCAN+rVV10 is typically 25 to 35% too narrow, by our tests."], "values": {"mean_charges_e": {"Cs": 0.89, "In": 0.83, "Th": 2.62, "Cl": -0.72}, "mean_basin_volumes_Å3": {"Cs": 39.0, "In": 32.4, "Th": 20.2, "Cl": 36.9}}, "structure": {"cell": {"a": 7.939, "c": 12.628}, "sites": [["Cs", "2b", 0, 0, 0], ["In", "2c", "1/3", "2/3", 0.25], ["Th", "2d", "2/3", "1/3", 0.25], ["Cl", "12i", 0.0431, 0.3973, 0.6302]], "relaxed_in": "r²SCAN+rVV10", "starting_structure": "a calculated one from the Alexandria database"}, "ground_state": {"method": "r²SCAN+rVV10", "program": "our DFT code", "energy_above_hull_meV_per_atom": 88, "magnetic_order": "none"}, "notes_on_the_results": {"notes": ["The basins leave out 9% of the cell, where the density is under 0.001 electrons per bohr³."]}, "run_times": {"this_property": ["Our DFT code, r²SCAN+rVV10 single point with Bader charges (18 atoms, 75 k-points): 28 s on 16 vCPUs (Intel Xeon)."]}}